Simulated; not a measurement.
{"formula": "Ca2Al2O5", "space_group": "Ima2", "property": "point defect", "of": {"defect": "Pr on Ca's site"}, "method": {"name": "HSE06 supercell at one k-point, with the atoms relaxed from where r²SCAN left them after a search in PBEsol, and corrected for its size, with r²SCAN's changes of energy in a larger supercell of 216 atoms, with the 4f electrons of Pr held in the core, as many as Pr³⁺ has", "program": "VASP 6.6.1, with our DFT code for the band gap and the permittivities, and pydefect 0.10.1 for the correction", "known_error": "This sort of defect wasn't checked systematically, but donors' levels deeper than 0.1 eV were 0.3 eV from measured ones on average, and anion vacancies' 0.5 eV; any level at which the 4f shell of Pr gains or loses an electron is missing, and so is any charge that needs one; those tests had no larger supercell and no relaxation in the hybrid."}, "notes": ["Charges from +1 to −3 were calculated, in a supercell of 90 atoms whose images lie 11.0 Å apart. There, at one mean-value k-point, away from Γ, VASP relaxed 43 defect structures with PBEsol, and then, with r²SCAN, the best at each charge that the defect held. A relaxation stops, often at its first step in the second functional, once it is predicted to gain under 4 meV more in the first or 8 meV in the second, and that gain is counted. One that runs out of steps may have up to 50 meV left. The size correction (after Kumagai and Oba) uses a static permittivity of 9.8 to 14.3 by axis.", "This Pr has its usual valence at a charge of +1, so at −1 and −2 the last electrons may be trapped on the host's atoms beside it. Only the nearest neighbours are listed, so longer bonds may be left out.", "The remaining notes are on the crystal's structure and ground state.", "The measured crystal that matches it was made under high pressure, and may be only metastable at normal pressure.", "The gap in r²SCAN is typically 20 to 30% too narrow, by our tests."], "caution": "Some of these results are doubtful; see the notes after them.", "values": {"host_band_gap_eV": 5.35, "stable_charges": null, "transition_levels": [{"charges": "+1/-1", "above_valence_band_eV": null, "below_conduction_band_eV": null}, {"charges": "-1/-2", "above_valence_band_eV": null, "below_conduction_band_eV": null}]}, "structure": {"cell": {"a": 14.374, "b": 5.404, "c": 5.228}, "sites": [["Ca", "8c", 0.1074, 0.0245, 0], ["Al", "4a", 0, 0, 0.4936], ["Al", "4b", 0.25, 0.5744, 0.0427], ["O", "4b", 0.25, 0.6365, 0.3791], ["O", "8c", 0.0104, 0.7477, 0.2447], ["O", "8c", 0.1412, 0.0562, 0.4792]], "relaxed_in": "r²SCAN", "starting_structure": "a measured one from the Crystallography Open Database"}, "ground_state": {"method": "r²SCAN", "program": "our DFT code", "energy_above_hull_meV_per_atom": 0, "magnetic_order": "none"}, "notes_on_the_results": {"notes": ["VASP then relaxed the perfect cell and six of the defect's structures in HSE06, on the same lattice. The perfect cell's atoms moved by up to 0.01 Å, which gained 0.01 eV, and the defect's structures were given the same moves beforehand. The valence-band top is the perfect cell's highest level, moved by r²SCAN's step from its k-point to the true top. The gap of 5.35 eV is HSE06's by our DFT code on r²SCAN's structure, plus the 0.05 eV by which relaxing widened it at the cell's k-point.", "With r²SCAN, VASP also relaxed the states that are stable or nearly so in a larger supercell, of 216 atoms whose images lie 14.4 Å apart, and corrected them likewise. That changed their energies by −0.01 eV at +1, +0.01 eV at 0, +0.05 eV at −1, +0.12 eV at −2 and +0.13 eV at −3. HSE06 wasn't run in that cell, and its energies at those charges are given the same changes.", "As the Fermi level rises through the gap, the defect's charge seems to go from +1 to −1, then −2. (+1/−1) isn't settled: at a charge of 0, the study in r²SCAN, with self-interaction taken out, traps its electron, and the hybrid binds it less than that study does, and by under 0.6 eV if at all, starting from a structure from that study. Whatever that state's energy, the charges +1 and −1 cross 4.76 eV above the valence-band top and 0.59 eV below the conduction-band bottom, so the donor level is at least that deep. The charge of −1 may not be stable at all, since the state at a charge of 0 may lie lower. (−1/−2) isn't settled, and came out 5.33 eV above the valence-band top and 0.02 eV below the conduction-band bottom.", "Counting from the valence-band top, the study from r²SCAN's energies, in HSE06's gap of 5.30 eV on r²SCAN's structure, has (+1/0) at 4.24 eV; (0/−1) unsettled at 5.16 eV; (−1/−2) at 5.20 eV. That study's energy at a charge of 0 isn't plain r²SCAN's, whose self-interaction tends to spread a carrier. The trapped electron's energy is taken from its orbital, as calculated in the same structure without that carrier. Not all of that study's levels are settled.", "At a charge of +1, it has 8 O at 2.34 to 2.64 Å, where Ca had 8 O at 2.31 to 2.77 Å. At a charge of −1, it has 8 O at 2.35 to 2.69 Å, where Ca had 8 O at 2.31 to 2.77 Å. At a charge of −2, with one unpaired electron, it has 8 O at 2.33 to 2.81 Å, where Ca had 8 O at 2.31 to 2.77 Å.", "The defect's own relaxation in HSE06 gained 0.02 eV at +1, 0.04 eV at −1, 0.03 eV at −2 and 0.02 eV at −3. With self-interaction taken out, the study in r²SCAN traps an electron 1.06 eV from the conduction-band bottom, at a charge of 0. Methods can differ by half an eV or more on such a carrier, even on one structure.", "The 4f electrons of Pr are held in the core, so any band edge, level or trapping that they would bring is left out. That near the conduction-band bottom, and at so high a charge, (−1/−2) may not lie in the gap at all, given the error of the correction for the cell's size.", "These further numbers aren't settled. A state at a charge of 0 isn't counted, since a carrier is bound less than in r²SCAN with its self-interaction taken out. If it is counted, then by HSE06's own states, at +1, 0, −1, −2 and −3, the metastable (+1/0) lies 0.54 eV below the conduction-band bottom.", "HSE06 often makes so wide a gap too narrow, by a few tenths of an eV or, in the widest, by over 2 eV, so levels may lie further from one edge or both than is given, and one just inside the true gap may be missed."]}, "run_times": {"this_property": ["Our DFT code, r²SCAN single point (18 atoms, 72 k-points): 12 s on 4 vCPUs (AMD EPYC).", "Our DFT code, HSE06 single point with band energies (18 atoms, 32 k-points, bands at 2 k-points): 44 s on 16 vCPUs (AMD EPYC).", "Our DFT code, r²SCAN single point with band energies (18 atoms, 128 k-points, bands at 4 k-points): 16 s on 4 vCPUs (AMD EPYC).", "Our DFT code, r²SCAN DFPT Γ-point phonons, permittivity and Born charges with their ground state (18 atoms, 72 k-points, further k-points of its own for the field's response): 36 s on 16 vCPUs (AMD EPYC).", "pydefect, finite-size charge corrections, 58 runs: 2 to 4 s each on 4 vCPUs (AMD EPYC), summing to 2.7 min.", "Its runs, timed or not, include those on the perfect crystal, and the semilocal search for the defect's structures."]}}